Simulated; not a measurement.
{"formula": "Al2CO", "space_group": "R-3m", "property": "Seebeck coefficient against doping and temperature", "of": {"carriers": "holes"}, "method": {"name": "Boltzmann equation at a constant relaxation time, on HSE06's bands with spin–orbit coupling, as our own script fitted them to its levels and r²SCAN's", "program": "The DFT code and BoltzTraP2 26.3.1", "known_error": "In our only tests with gaps over 1 eV in r²SCAN, on three oxides and TiCoSb, whose gaps reach 2.2 eV, it fell short of all 14 measured coefficients, typically by a third. Our checks add no k-points between the lines that a note describes, so a value can occasionally be off by several times what they show, above all where many bands cross near an edge, as in a supercell."}, "notes": ["Each mass is that of one parabolic band with as many holes and the same conductivity or Seebeck coefficient.", "While one sign of carrier conducts, the coefficient depends on how the relaxation time changes with energy, and not on its length. The second set of values has scattering in proportion to the density of states, which in doped crystals missed measurements by more, nearly always falling short, and sometimes had the wrong sign.", "The highest power factor is sought among the dopings of 10¹⁷ to 10²¹ per cm³ that give the coefficient the carriers' own sign, and leave the Fermi level within 0.5 eV of the gap.", "Doping only moves the Fermi level in the static crystal's bands, which is crude at 10²¹ per cm³. Phonon drag and polarons are left out, and whether the crystal can be so doped or so heated isn't calculated.", "The remaining notes are on the crystal's structure and ground state.", "The gap in r²SCAN is typically 20 to 30% too narrow, by our tests."], "caution": "Some of these results are doubtful; see the notes after them.", "structure": {"cell": {"a": 3.063, "c": 29.256}, "sites": [["Al", "3a", 0, 0, 0], ["Al", "3b", 0, 0, 0.5], ["Al", "6c", 0, 0, 0.2374], ["C", "6c", 0, 0, 0.1225], ["O", "6c", 0, 0, 0.3019]], "relaxed_in": "r²SCAN", "starting_structure": "a calculated one from the Alexandria database"}, "values": {"net_doping_per_cm3": [1e+18, 1e+19, 1e+20, 1e+21], "seebeck_coefficient_microvolt_per_K": {"300 K": [614, 415, 217, 42], "600 K": [670, 471, 272, 81], "900 K": [703, 505, 306, 112]}, "seebeck_coefficient_with_scattering_by_density_of_states_microvolt_per_K": {"300 K": [612, 414, 218, 41], "600 K": [670, 471, 272, 78], "900 K": [700, 501, 302, 102]}, "seebeck_coefficient_by_axis_microvolt_per_K": {"a": {"300 K": [614, 415, 217, 42], "600 K": [670, 471, 272, 81], "900 K": [703, 505, 306, 112]}, "c": {"300 K": [null, null, null, null], "600 K": [null, null, null, null], "900 K": [null, null, null, null]}}, "conductivity_over_relaxation_time_1e18_per_ohm_m_s": {"300 K": [0.026, 0.26, 2.6, 28], "600 K": [0.027, 0.27, 2.7, 28], "900 K": [0.028, 0.28, 2.8, 28]}, "conductivity_over_relaxation_time_by_axis_1e18_per_ohm_m_s": {"a": {"300 K": [0.039, 0.39, 3.9, 42], "600 K": [0.041, 0.41, 4.1, 42], "900 K": [0.041, 0.41, 4.2, 42]}, "c": {"300 K": [null, null, null, null], "600 K": [null, null, null, null], "900 K": [null, null, null, null]}}, "undoped_seebeck_coefficient_microvolt_per_K": {"900 K": -486}, "undoped_seebeck_coefficient_with_scattering_by_density_of_states_microvolt_per_K": {"900 K": -955}, "undoped_seebeck_coefficient_by_axis_microvolt_per_K": {"a": {"900 K": -172}, "c": {"900 K": -1065}}, "undoped_conductivity_over_relaxation_time_1e18_per_ohm_m_s": {"900 K": 0.00014}, "undoped_conductivity_over_relaxation_time_by_axis_1e18_per_ohm_m_s": {"a": {"900 K": 0.00014}, "c": {"900 K": 0.00015}}, "undoped_carriers_of_each_sign_per_cm3": {"900 K": 1200000000000000.0}, "fermi_level_below_the_valence_band_top_eV": {"300 K": [-0.12, -0.06, 0.0, 0.18], "600 K": [-0.29, -0.17, -0.04, 0.17], "900 K": [-0.47, -0.29, -0.1, 0.17]}, "conductivity_mass_in_electron_masses": {"300 K": [1.1, 1.1, 1.1, 1.0], "600 K": [1.0, 1.0, 1.0, 1.0], "900 K": [1.0, 1.0, 1.0, 1.0]}, "seebeck_mass_in_electron_masses": {"300 K": [2.5, 2.5, 2.4, 1.4], "600 K": [2.0, 2.0, 1.9, 1.4], "900 K": [1.7, 1.7, 1.7, 1.4]}, "highest_power_factor_over_relaxation_time_1e10_W_per_m_K2_s": {"300 K": 13, "600 K": 26, "900 K": 40}, "doping_at_that_power_factor_per_cm3": {"300 K": 2e+20, "600 K": 3e+20, "900 K": 5e+20}, "seebeck_coefficient_at_that_power_factor_microvolt_per_K": {"300 K": 164, "600 K": 166, "900 K": 165}, "gap_of_these_bands_eV": 1.76}, "ground_state": {"method": "r²SCAN", "program": "dft", "energy_above_hull_meV_per_atom": 85, "magnetic_order": "none"}, "notes_on_the_results": {"notes": ["The bands are r²SCAN's, corrected by a fit to HSE06's own levels at 62 k-points. Near the edges the fit misses a point that is left out of it by about 1 meV, on average.", "The bands have a gap of 1.76 eV, against a gap of 1.21 eV in r²SCAN with spin–orbit coupling.", "Within 0.3 eV of their top, the valence bands have maxima at Γ (one valley, shared by 2 bands).", "The sums count the calculated bands' states within 1.2 eV of the band edges, with BoltzTraP2's limit on the Fermi function's argument (fd._FD_XMAX) set to 60. For the second set, our script finds the mean squared velocity at each energy in bins of 0.005 meV, on up to eight randomly shifted k-meshes.", "BoltzTraP2 interpolated the bands from 223 k-points that symmetry leaves distinct, and misses further points near the edges by about 1 meV. The crystal's lattice planes lie up to 9.8 Å apart, so each k-point near a band edge was put on a line of 12 across the zone, at right angles to those planes. As a check, the sums were repeated with lines of half as many, and with a Fourier series that is smoother from one line to the next, each time with other random shifts. That changes the given tables of Seebeck coefficients and conductivities by 5% or less, with a coefficient's size taken as at least 86 μV/K and at most 500. Any that it changes by over 5%, or doesn't give, is null, as is an axis's coefficient wherever its conductivity is. So is any mass or power factor that rests on one, or itself changes by over 10%, or whose best doping isn't settled. The values along an axis are null wherever it conducts under 2% as well as the best, since the fit's errors of a few meV can exceed the bands' own dispersion along it.", "The undoped values hang on the gap, and the coefficient above all on the assumption that electrons and holes have the same relaxation time. At 900 K they hold only for a perfect crystal, since a real one's defects can outnumber so few carriers. At 300 and 600 K so few carriers cross the gap that they aren't given.", "The values without an axis are for grains of all orientations side by side. It can conduct under 5% as well along c as it does at best, so the coefficient there is of little use."]}, "run_times": {"this_property": ["r²SCAN+SOC single point with band energies, 3 runs (8 atoms, 128 k-points): from 5 s (bands at 49 k-points) to 7 s (bands at 72 k-points) on 16 vCPUs (AMD EPYC), summing to 17 s.", "r²SCAN+SOC single point with band energies (8 atoms, 128 k-points, bands at 14 k-points): 7 s on 4 vCPUs (AMD EPYC).", "Gaussian-process model of a hybrid's correction to the bands, 3 runs: 1 s each on 4 vCPUs (Intel Xeon), summing to 3 s.", "HSE06+SOC single point with band energies, 2 runs (8 atoms, 100 k-points, light settings): 31 s (bands at 20 k-points) and 38 s (bands at 28 k-points) on 16 vCPUs (AMD EPYC).", "r²SCAN+SOC single point with band energies (8 atoms, 128 k-points, bands at 75 k-points): 29 s on 16 vCPUs (Intel Xeon).", "BoltzTraP2, band interpolation and Boltzmann transport, 3 runs (8 atoms, 5 bands): from 12 s (178 irreducible k-points) to 13 s (223 irreducible k-points) on 4 vCPUs (AMD EPYC), summing to 38 s.", "BoltzTraP2, band interpolation and search for valleys (8 atoms, 5 bands, 154 irreducible k-points): 8 s on 4 vCPUs (AMD EPYC).", "Together these used 34 vCPU-minutes."]}}